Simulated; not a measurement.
{"step": "cyclo[C(CH(CH2)2)CHCC(CH3)(O)CHCH]* → cyclo[C(CH(CH2)2)CCHC(CH3)(O)CCH]* + H*", "face": "Ru(10-15)", "about": "Part of a network of reactions for the thermal atomic layer deposition of Ru on itself. The slab was cut from the crystal at rev-vdW-DF2's lattice (a = 2.711, c = 4.276 Å), and is 7.2 Å thick, with its lowest 50% of atoms held. It has narrow (0001) terraces, between steps of both close-packed sorts. In rev-vdW-DF2's tests of this slab with Cl, CO and an adatom, a finer k-mesh than the energies' moved an energy of adsorption by up to 0.01 eV (0.6%), a wider cell (where the site was the same) by 0.01 eV (0.6%), and more held layers by 0.13 eV (7.0%), where the percentages are of those energies' mean size.", "method": "Plane-wave PAW DFT in our DFT code. rev-vdW-DF2 made the structures and vibrations, from starts that learned potentials proposed, and r²SCAN+rVV10, optB88-vdW and RPBE are single points on those structures. optB88-vdW is close kin to rev-vdW-DF2, so their agreement shows little, and RPBE has no dispersion, so it binds large fragments too weakly. A star marks what is adsorbed. Each fragment is alone in its cell on a clean face, where a film that grows is crowded and rough. Energies are electronic, with no zero-point energy unless they say so. The slab is Ru100, with its lowest 50 atoms held, in a cell of 1.69 nm² by 25 Å, with a dipole correction. Its k-mesh is 2×2 shifted for structures and 2×2 shifted for energies, which are extrapolated from a Gaussian smearing of 0.2 eV. Each energy had a search for lower electronic states. rev-vdW-DF2's also tested for a magnet, and the other methods have spin only where it found one. Wavenumbers are with the slab held still, so by the reduced mass the stretch of a bond to one of its atoms is too low, by up to about half where that atom is much the lighter. Reactants and products are each at their lowest found, and apart, from runs that aren't among those timed here. Atoms count as bonded within 1.22 times the sum of their covalent radii plus 0.1 Å, and hollows of different stacking aren't told apart.", "search": "The learned potential PET-MAD began 18 scans and 40 guesses with the bonds half made, and refined the lowest, which it also tried at 24 other places. Another learned potential climbed from 32 copies of the lowest tops. DFT tried 1 of the lowest paths, and a lower one may exist. Moves between sites and conformers are taken to be faster than the step. One calculator jumped between all these structures, which is the likely cause of any warning on its trajectory's energy.", "known_errors": ["Against 15 barriers of small molecules on Ru, Rh, Ir and NiAl, derived from measurements (three are those of functionals that match molecular beams, one of them RPBE), the mean absolute error was 0.41 eV (46% of the mean size) in rev-vdW-DF2, 0.50 (55%) in r²SCAN+rVV10, 0.35 (39%) in optB88-vdW and 0.16 (18%) in RPBE. On average rev-vdW-DF2 put the 7 from the gas 0.56 eV (77%) too low, the 5 splittings on the surface 0.29 eV (31%) too low and the 3 recombinations 0.28 eV (22%) too high. In rev-vdW-DF2, 29 differences between them of over 0.2 eV (0.87 on average) were 58% off, and 86% had the right sign. So rev-vdW-DF2 missed our pass mark (0.2 eV and 25%, with differences under 50% off and 85% right in sign). RPBE met it. Trends between faces are barely tested. No measured case had a halogen, a precursor or a large ligand, or was on Mo or a silicide.", "A random 162 steps were searched again on PET-MAD alone, about three times as hard and from another seed. In rev-vdW-DF2 its top was over 0.1 eV lower (about 14% of a typical barrier) in 24, and that much higher in 11. Only 10 of the lower ones were converged saddles that lead to the products, and those were at most 0.5 eV lower.", "As a test of the program alone, VASP made r²SCAN+rVV10 single points on the same structures for 1099 steps of smaller fragments without spin. Its barriers differed from our DFT code's by a mean 0.004 eV (0.6% of their mean size), and by at most 0.03."], "outcome": "The top is a saddle that was converged on DFT's forces, with a negative curvature along its mode. DFT relaxations from its two sides gave the structures before and after it. Those could stop at 0.05 eV/Å, so either may be a shelf and no true minimum.", "top_above_the_reactants_eV": {"rev-vdW-DF2": 0.78, "r²SCAN+rVV10": 0.83, "optB88-vdW": 0.85, "RPBE": 0.79, "range": "0.07 eV, 9% of their mean size (0.07 eV without RPBE)"}, "reaction_energy_eV": {"rev-vdW-DF2": 0.04, "r²SCAN+rVV10": -0.02, "optB88-vdW": 0.21, "RPBE": 0.09, "range": "0.23 eV, of values near zero (0.23 eV without RPBE)", "signs": "too near zero to tell"}, "rates": {"about": "By transition-state theory, at kT/h over the highest in free energy of the top and the two sides, with no tunnelling, diffusion or count of equivalent paths. Where two fragments meet, a constant is per site, and is to be multiplied by both coverages. The adsorbate's atoms vibrate harmonically on a rigid slab, with imaginary modes and those under 50 cm⁻¹ raised to that, which understates the entropy of what is loosely bound.", "°C": [200, 300, 400], "forward": {"rev-vdW-DF2_zero_point_change_to_the_top_eV": -0.17, "rev-vdW-DF2_prefactor_over_the_top_at_300_°C_per_s": "9.5e+12", "log10_rate_constant_per_s": {"rev-vdW-DF2": [6.4, 7.6, 8.5], "r²SCAN+rVV10": [5.8, 7.1, 8.1], "optB88-vdW": [5.6, 7.0, 7.9], "RPBE": [6.2, 7.5, 8.4], "range": [0.8, 0.6, 0.6], "range_without_RPBE": [0.8, 0.6, 0.6]}}, "backward": {"rev-vdW-DF2_zero_point_change_to_the_top_eV": 0.04, "rev-vdW-DF2_prefactor_over_the_top_at_300_°C_per_s": "7.0e+12", "log10_rate_constant_per_s": {"rev-vdW-DF2": [4.6, 6.1, 7.1], "r²SCAN+rVV10": [3.4, 5.1, 6.3], "optB88-vdW": [5.6, 6.9, 7.8], "RPBE": [5.0, 6.4, 7.4], "range": [2.2, 1.8, 1.5], "range_without_RPBE": [2.2, 1.8, 1.5]}}}, "in_rev-vdW-DF2": {"apart": {"cyclo[C(CH(CH2)2)CHCC(CH3)(O)CHCH]*": "C to 1 Ru (×6); C to 2 Ru; O to 2 Ru", "cyclo[C(CH(CH2)2)CCHC(CH3)(O)CCH]*": "C to 2 Ru (×4); C to 1 Ru (×3); O to 2 Ru", "H*": "H to 2 Ru"}, "along_the_path": {"before": {"eV_against_the_top_on_the_structures_mesh": -0.79, "parting_C21–H22_Å": 1.11, "bonded": "C to 1 Ru (×6); C to 2 Ru; O to 2 Ru"}, "top": {"eV_against_the_top_on_the_structures_mesh": 0.0, "parting_C21–H22_Å": 1.62, "bonded": "C to 1 Ru (×5); C to 2 Ru; O to 2 Ru; C to 3 Ru; H to 1 Ru"}, "after": {"eV_against_the_top_on_the_structures_mesh": -0.64, "parting_C21–H22_Å": 2.65, "bonded": "C to 1 Ru (×5); C to 2 Ru; O to 2 Ru; C to 3 Ru; H to 2 Ru"}}, "at_the_top": {"bonds_to_the_slab_Å": {"C1–Ru(s)": [2.18], "C6–Ru(s)": [2.1], "C9–Ru(s)": [2.13], "C10–Ru(s)": [2.51], "C12–Ru(s)": [2.07, 2.15], "O18–Ru(s)": [2.09, 2.14], "C19–Ru(s)": [2.14], "C21–Ru(s)": [2.15, 2.36, 2.45], "H22–Ru(s)": [1.69]}, "own_bonds_Å": {"C1–C4": 1.54, "C4–C6": 1.53, "C4–C9": 1.53, "C9–C10": 1.45, "C10–C12": 1.44, "C12–C13": 1.52, "C13–C14": 1.53, "C13–O18": 1.46, "C13–C19": 1.54, "C9–C21": 1.48, "C19–C21": 1.45}, "bader_charge_e": -1.64, "bader_charges_e": {"C1": -0.18, "C4": 0.09, "C6": -0.2, "C9": -0.11, "C10": -0.12, "C12": -0.3, "C13": 0.47, "C14": 0.02, "O18": -0.96, "C19": -0.14, "C21": -0.22}, "work_function_eV": {"clean": 4.87, "with_it": 4.54}, "d_band_centre_of_the_bonded_atoms_when_clean_eV": -1.45, "largest_move_of_a_slab_atom_Å": 0.14, "wavenumbers_cm-1": "938i 110 127 174 188 226 247 265 293 314 348 371 388 423 435 448 481 503 523 551 574 581 590 610 635 645 707 736 768 790 828 864 915 920 959 965 1010 1031 1045 1063 1077 1108 1133 1154 1173 1207 1232 1253 1257 1328 1341 1376 1409 1422 1428 1717 2763 2840 2898 2913 2930 2952 2954 2969 3005 3016", "structure_Å": "C1 0.00 0.00 1.40; H2 1.01 0.43 1.47; H3 0.03 -0.95 1.96; C4 -1.10 0.89 2.02; H5 -0.81 1.12 3.07; C6 -2.41 0.10 2.01; H7 -3.24 0.63 2.51; H8 -2.26 -0.87 2.52; C9 -1.23 2.23 1.29; C10 -0.04 2.94 0.88; H11 0.90 2.36 0.92; C12 0.06 4.36 0.65; C13 -1.00 5.21 1.35; C14 -0.61 5.50 2.80; H15 -1.38 6.13 3.28; H16 -0.51 4.56 3.36; H17 0.35 6.03 2.83; O18 -1.14 6.50 0.68; C19 -2.36 4.50 1.26; H20 -3.17 5.03 1.78; C21 -2.46 3.05 1.17; H22 -3.99 2.83 1.65; Ru(s) -0.31 -0.49 -0.70; Ru(s) -2.87 -0.36 0.01; Ru(s) -1.59 1.86 -0.78; Ru(s) -0.27 4.11 -1.46; Ru(s) 1.76 5.21 -0.16; Ru(s) -1.60 6.50 -1.41; Ru(s) 0.44 7.59 -0.14; Ru(s) -2.91 4.27 -0.80; Ru(s) -4.08 2.08 0.14"}}, "notes": ["Whatever has over nine atoms other than H is in a wider cell than the rest. Each energy is taken against its own cell's clean slab."], "run_times": ["a search for a fragment's poses with the learned potential PET-MAD (122 atoms): 1,409 s on 16 vCPUs (Intel Xeon).", "a search for a step's saddles with the learned potential PET-MAD (122 atoms): 852 s on 16 vCPUs (AMD EPYC).", "rev-vdW-DF2 search for a saddle and its ends in our DFT code, with the learned potential PET-MAD choosing the steps (122 atoms): 744 s on 16 vCPUs (AMD EPYC).", "rev-vdW-DF2 relaxation of a slab in our DFT code (100 atoms): 60 s on 16 vCPUs (AMD EPYC).", "rev-vdW-DF2 single point on a slab in our DFT code, with a search for lower electronic states, 3 runs (100 to 122 atoms): 44 to 722 s each on 16 vCPUs (AMD EPYC, Intel Xeon).", "r²SCAN+rVV10 single point on a slab in our DFT code, with a search for lower electronic states, 2 runs (100 to 122 atoms): 226 to 321 s each on 16 vCPUs (AMD EPYC).", "optB88-vdW single point on a slab in our DFT code, with a search for lower electronic states, 2 runs (100 to 122 atoms): 54 to 110 s each on 16 vCPUs (AMD EPYC, Intel Xeon).", "RPBE single point on a slab in our DFT code, with a search for lower electronic states, 2 runs (100 to 122 atoms): 59 to 74 s each on 16 vCPUs (Intel Xeon).", "searches for saddles and their ends with a learned potential, and not DFT (122 atoms): 8 s on one shared H100.", "rev-vdW-DF2 force constants of an adsorbate by finite differences in our DFT code, 4 runs (122 atoms): 1,067 to 4,606 s each on 16 vCPUs (AMD EPYC, Intel Xeon)."]}